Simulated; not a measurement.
{"formula": "HoPd3S4", "space_group": "Pm-3n", "property": "band gap", "method": {"name": "HSE06, without phonons or spin–orbit coupling", "program": "our DFT code", "known_error": "In our tests HSE06 closed several narrow gaps, of up to 0.3 eV, and an optical one of 0.75 eV. A zero can also be false where the real crystal has a lower symmetry."}, "notes": ["The calculation keeps the crystal's symmetry, so it could miss a gap that needs orbitals or charges to order, or atoms to pair.", "The remaining notes are on the crystal's structure and ground state.", "Ho is calculated as trivalent, with its 4f electrons held in the core, so their moment and levels are left out. Its PAW file is pslibrary's, regenerated with an added f projector that was set by agreement with VASP."], "values": {"band_gap_eV": 0.0}, "structure": {"cell": {"a": 6.658}, "sites": [["Ho", "2a", 0, 0, 0], ["Pd", "6c", 0.25, 0, 0.5], ["S", "8e", 0.25, 0.25, 0.25]], "relaxed_in": "r²SCAN", "starting_structure": "a calculated one from the Materials Project"}, "ground_state": {"method": "r²SCAN", "program": "our DFT code", "energy_above_hull_meV_per_atom": 9, "band_gap_eV": 0.0, "magnetic_order_without_4f_moments": "none"}, "run_times": {"this_property": ["Our DFT code, HSE06 single point with band energies (16 atoms, 54 k-points, bands at 6 k-points): 2.4 min on 16 vCPUs (AMD EPYC).", "Our DFT code, HSE06 single point (16 atoms, 54 k-points): 39 s on 16 vCPUs (AMD EPYC).", "Together these used 49 vCPU-minutes."]}}